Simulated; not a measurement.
{"formula": "Y3RhPt2Ga2Sn", "space_group": "Amm2", "property": "Mössbauer parameters", "of": {"nucleus": "119Sn"}, "method": {"name": "r²SCAN", "program": "dft", "known_error": "In our tests its isomer shifts missed 27 measured ones by 0.12 mm/s on average, and its splittings were typically a quarter off, and too large for tin(II)."}, "notes": ["The parameters are for atoms at rest. Velocities are for the γ ray of 23.87 keV. The splitting has the sign of eQVzz, for the excited level's tabulated quadrupole moment Q of −132 mb (Stone, IAEA, INDC(NDS)-0833, 2021).", "The isomer shift is against CaSnO₃ or SnO₂, from the density at the nucleus by a straight line that is fitted to the measured shifts of 27 sites. How well it ranks similar crystals hasn't been tested.", "Spin–orbit coupling is left out, which can move the gradients at and beside Pt and Sn. In our tests it moved some heavy elements' by next to nothing, and Bi's in Bi₂Se₃ by over half."], "structure": {"cell": {"a": 3.757, "b": 12.857, "c": 7.469}, "sites": [["Y", "2a", 0, 0, 0], ["Y", "4d", 0, 0.2078, 0.4006], ["Rh", "2a", 0, 0, 0.6178], ["Pt", "4e", 0.5, 0.1682, 0.1022], ["Ga", "4e", 0.5, 0.1277, 0.7293], ["Sn", "2b", 0.5, 0, 0.3544]], "relaxed_in": "r²SCAN", "starting_structure": "a calculated one from the Open Quantum Materials Database"}, "values": {"sites": {"Sn": {"isomer_shift_mm_per_s": 1.73, "quadrupole_splitting_mm_per_s": 0.54, "Vzz_1e21_V_per_m2": -6.47, "asymmetry": 0.1, "Vzz_axis": "along b"}}}, "ground_state": {"method": "r²SCAN", "program": "dft", "energy_above_hull_meV_per_atom": 22, "magnetic_order": "none"}, "notes_on_the_results": {"notes": ["By Löwdin's projections, Sn's valence shell holds 1.34 s and 2.90 p electrons, of which the p orbital along the axis of Vzz holds 1.05 electrons, and the two across it 0.92 each on average. These counts move charge from anions to cations, so they compare only between sites with like neighbours, and to about 0.03 electron. In our tests an imbalance of under 0.2 electron followed the gradient poorly. In a few test crystals an s electron was worth about +3.6 mm/s of shift, and a p electron −0.4."]}, "run_times": {"this_property": ["r²SCAN single point with electric field gradients, 2 runs (9 atoms): 22 s (1,092 k-points) and 40 s (2,304 k-points) on 16 vCPUs (AMD EPYC).", "r²SCAN single point (9 atoms, 480 k-points): 49 s on 4 vCPUs (AMD EPYC).", "Together these used 20 vCPU-minutes."]}}